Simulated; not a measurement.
{"material": "amorphous Hf₀.₈Sc₀.₂O₁.₃₈N₀.₃₅ on GaN", "family": "amorphous insulators on GaN and silicon carbide", "design": {"channel": "GaN", "host": "Hf", "guest": "Sc", "share": 0.2, "nitrogen": 0.2}, "what": "one cell of amorphous Hf₀.₈Sc₀.₂O₁.₃₈N₀.₃₅", "formula": "Hf32Sc8N14O55", "method": "Quenched from the melt with the learned potential PET-MAD, which also gave the vibrations, and relaxed with its cell in r²SCAN (our DFT code). The gap with vibrations is from one snapshot, so its difference from the gap at rest is noisy. A gap is at Γ. It passes over one filled level for every 20 anions, and up to as many empty ones that are spread over fewer than ten atoms. The optical permittivity is from r²SCAN in VASP.", "check_against_measurements": {"summary": "Barriers for holes were compared with 18 photoemission values from three groups, mostly of simple oxides on GaN. A change of insulator within one group's values was 0.63 eV off, against 1.03 eV for predicting no change, but among the metal oxides alone it was hardly better than predicting no change. Barriers for electrons failed the same check (1.6 eV off, no better than no change), and oxynitrides, the interface's own dipole and the other properties are unchecked.", "properties": {"barrier for holes": {"bar": "missed, with an error in a change of 0.63 eV, where 0.5 was allowed and predicting no change gives 1.03", "least_change_taken_as_resolved": "0.65 eV"}}, "failed": {"barrier for electrons": "an error in a change of 1.63 eV, against a bar of 0.50 and 1.60 for predicting no change"}}, "known_limit": "Against 12 measured cases on GaN and SiC, ten of this method's conduction edges were within about 0.8 eV, as often high as low. MgO's was about 3 eV too low, and that of an oxide of Al and Ti 1.5 eV too high. So a change in the barrier for electrons between insulators was no better than predicting none.", "caveats": ["By our own rule, a cell is partly crystallised if its cations' strongest Bragg peak is over half a perfect crystal's. Glassy ones have 0.15 to 0.4 of it, and some lie between.", "The hybrid's gaps of these glasses can miss those of real films by about 2 eV either way. Silica's is 9.9 eV against a measured 8.9 (Afanas'ev and Stesmans, 2000), and MgO's barriers on GaN are 2.3 eV for holes and 0.1 for electrons, against a measured 1.2 and 2.8 (Supardan and colleagues, 2019)."], "quench_ps": 13.8, "partly_crystallised": false, "density_g_cm3": 8.717, "optical_permittivity_zz": 4.956, "gap_ev": {"r2scan": 3.186, "hse06": 4.095, "dielectric_dependent_pbe0": 4.444, "dielectric_dependent_pbe0_with_vibrations": 3.991}, "cations": {"Hf": {"anions_around": 6.438, "median_bond_angstrom": 2.135}, "Sc": {"anions_around": 6.125, "median_bond_angstrom": 2.145}}, "largest_force_left_ev_angstrom": 0.028, "structure_from_learned_potential": {"lattice_angstrom": [[11.091, 0.0, 0.0], [0.0, 11.091, 0.0], [0.0, 0.0, 11.091]], "sites_fractional": [["Hf", 0.399, 0.0278, 0.7907], ["O", 0.7962, 0.0512, 0.5991], ["O", 0.4546, 0.6509, 0.7433], ["Sc", 0.8329, 0.8844, 0.0167], ["Hf", 0.1045, 0.7029, 0.0495], ["O", 0.0765, 0.3561, 0.2793], ["N", 0.671, 0.3268, 0.736], ["Hf", 0.725, 0.8172, 0.2842], ["Sc", 0.1101, 0.1684, 0.2795], ["O", 0.2308, 0.4608, 0.4751], ["O", 0.8116, 0.2753, 0.0449], ["O", 0.9216, 0.185, 0.3313], ["N", 0.0235, 0.8791, 0.0348], ["Hf", 0.1706, 0.4118, 0.1311], ["N", 0.2718, 0.8078, 0.0514], ["Hf", 0.0276, 0.8929, 0.2273], ["O", 0.9927, 0.6687, 0.8964], ["Sc", 0.6526, 0.6736, 0.0295], ["O", 0.8688, 0.8378, 0.4241], ["O", 0.5679, 0.5121, 0.6228], ["N", 0.4771, 0.8723, 0.8664], ["O", 0.8524, 0.185, 0.8205], ["N", 0.484, 0.6331, 0.968], ["Sc", 0.5734, 0.995, 0.0061], ["Hf", 0.4289, 0.8045, 0.4746], ["O", 0.4133, 0.4094, 0.7879], ["Hf", 0.6331, 0.9964, 0.5479], ["O", 0.9934, 0.5401, 0.3949], ["N", 0.0664, 0.714, 0.2387], ["O", 0.8522, 0.9485, 0.2032], ["N", 0.3303, 0.1282, 0.9458], ["Sc", 0.8627, 0.3112, 0.6876], ["Hf", 0.6169, 0.3426, 0.5567], ["Hf", 0.5788, 0.4786, 0.8118], ["Sc", 0.176, 0.3023, 0.5655], ["Hf", 0.3969, 0.2093, 0.1009], ["Hf", 0.9256, 0.354, 0.3938], ["O", 0.4894, 0.37, 0.1919], ["O", 0.1023, 0.9757, 0.6049], ["O", 0.1989, 0.4113, 0.7166], ["O", 0.4205, 0.2314, 0.3371], ["Hf", 0.5892, 0.7728, 0.7633], ["O", 0.9443, 0.8217, 0.6643], ["O", 0.616, 0.5502, 0.151], ["Hf", 0.2128, 0.9728, 0.4518], ["Hf", 0.4053, 0.4177, 0.3654], ["O", 0.2971, 0.1879, 0.6948], ["O", 0.59, 0.1739, 0.4841], ["O", 0.2335, 0.2453, 0.1697], ["Hf", 0.8336, 0.1342, 0.1749], ["Hf", 0.8604, 0.688, 0.7664], ["O", 0.7881, 0.373, 0.5166], ["Hf", 0.9779, 0.2421, 0.9406], ["O", 0.4586, 0.0279, 0.1537], ["N", 0.4037, 0.9844, 0.3984], ["Hf", 0.1412, 0.8039, 0.6731], ["O", 0.1073, 0.7274, 0.5055], ["O", 0.6906, 0.2141, 0.2533], ["O", 0.9926, 0.5905, 0.6784], ["O", 0.0876, 0.1162, 0.8818], ["Hf", 0.1935, 0.6234, 0.3763], ["Hf", 0.3563, 0.5246, 0.636], ["O", 0.568, 0.0937, 0.8478], ["O", 0.2263, 0.8957, 0.8247], ["N", 0.216, 0.1553, 0.4543], ["O", 0.0029, 0.1557, 0.1074], ["O", 0.8233, 0.7142, 0.1302], ["Hf", 0.6857, 0.2209, 0.8976], ["Hf", 0.3434, 0.728, 0.8912], ["N", 0.589, 0.8104, 0.5818], ["O", 0.1311, 0.3547, 0.9469], ["O", 0.3495, 0.3747, 0.0138], ["O", 0.8247, 0.4254, 0.2463], ["O", 0.2802, 0.79, 0.3434], ["Hf", 0.2842, 0.2919, 0.8485], ["O", 0.9481, 0.3976, 0.8218], ["Hf", 0.9119, 0.5871, 0.2289], ["Hf", 0.6283, 0.6231, 0.4787], ["O", 0.7536, 0.0479, 0.0142], ["Hf", 0.6723, 0.3681, 0.1485], ["N", 0.4762, 0.0341, 0.6319], ["Hf", 0.4322, 0.5172, 0.0965], ["O", 0.7772, 0.6468, 0.3624], ["O", 0.5741, 0.199, 0.0525], ["N", 0.2942, 0.5223, 0.23], ["O", 0.0411, 0.9925, 0.3823], ["Hf", 0.3342, 0.8975, 0.2034], ["O", 0.2929, 0.8553, 0.5861], ["O", 0.6434, 0.8453, 0.1053], ["Hf", 0.3961, 0.155, 0.5187], ["O", 0.5816, 0.4566, 0.4001], ["O", 0.666, 0.9729, 0.365], ["O", 0.0253, 0.5258, 0.0979], ["N", 0.3991, 0.6164, 0.4778], ["Sc", 0.5493, 0.103, 0.3068], ["O", 0.6304, 0.3984, 0.9658], ["N", 0.1867, 0.9965, 0.1979], ["Hf", 0.0894, 0.5192, 0.82], ["O", 0.6995, 0.6174, 0.8407], ["O", 0.2286, 0.6502, 0.7366], ["Hf", 0.1663, 0.9891, 0.9822], ["O", 0.416, 0.3468, 0.5454], ["O", 0.2168, 0.5844, 0.9583], ["O", 0.7717, 0.6473, 0.6069], ["Sc", 0.9242, 0.6718, 0.5047], ["O", 0.7585, 0.8268, 0.856], ["O", 0.0008, 0.2984, 0.5577], ["Hf", 0.9337, 0.9614, 0.5371], ["O", 0.5672, 0.7476, 0.3465]]}, "structure_after_r2scan": {"lattice_angstrom": [[11.281, -0.104, 0.015], [-0.104, 10.938, -0.167], [0.015, -0.167, 11.038]], "sites_fractional": [["Hf", 0.408, 0.0239, 0.7861], ["O", 0.8107, 0.0822, 0.6003], ["O", 0.4618, 0.6562, 0.7459], ["Sc", 0.8338, 0.8847, 0.0169], ["Hf", 0.1013, 0.7011, 0.0456], ["O", 0.0864, 0.356, 0.2966], ["N", 0.6719, 0.3253, 0.7372], ["Hf", 0.7232, 0.8219, 0.2907], ["Sc", 0.1087, 0.1674, 0.2886], ["O", 0.2359, 0.483, 0.4756], ["O", 0.8068, 0.2794, 0.0442], ["O", 0.9187, 0.189, 0.3275], ["N", 0.0229, 0.8802, 0.0341], ["Hf", 0.1694, 0.4028, 0.1343], ["N", 0.2645, 0.8106, 0.0464], ["Hf", 0.0219, 0.8973, 0.2246], ["O", 0.9875, 0.6564, 0.8992], ["Sc", 0.6469, 0.6723, 0.0363], ["O", 0.858, 0.8506, 0.4346], ["O", 0.5753, 0.5119, 0.6287], ["N", 0.4817, 0.8728, 0.8748], ["O", 0.8481, 0.1805, 0.8236], ["N", 0.4795, 0.6314, 0.9728], ["Sc", 0.5743, 0.9945, 0.0089], ["Hf", 0.4387, 0.826, 0.4866], ["O", 0.4126, 0.4141, 0.7913], ["Hf", 0.6468, 0.0021, 0.5636], ["O", 0.9864, 0.5458, 0.3899], ["N", 0.0597, 0.7174, 0.2343], ["O", 0.8483, 0.9541, 0.2052], ["N", 0.3247, 0.1201, 0.9472], ["Sc", 0.8598, 0.2888, 0.6772], ["Hf", 0.6185, 0.3439, 0.5572], ["Hf", 0.5789, 0.4789, 0.8144], ["Sc", 0.1722, 0.3204, 0.5446], ["Hf", 0.3949, 0.2044, 0.1061], ["Hf", 0.922, 0.3589, 0.3929], ["O", 0.4845, 0.368, 0.1936], ["O", 0.1062, 0.9719, 0.608], ["O", 0.2002, 0.3969, 0.7134], ["O", 0.4255, 0.2308, 0.3426], ["Hf", 0.5973, 0.7766, 0.769], ["O", 0.9399, 0.8259, 0.6658], ["O", 0.6089, 0.5517, 0.1583], ["Hf", 0.2044, 0.9634, 0.4454], ["Hf", 0.4107, 0.4282, 0.3702], ["O", 0.3276, 0.1779, 0.7026], ["O", 0.5818, 0.1683, 0.5013], ["O", 0.2327, 0.2377, 0.1733], ["Hf", 0.8323, 0.1402, 0.1715], ["Hf", 0.8627, 0.6876, 0.767], ["O", 0.7862, 0.3591, 0.5147], ["Hf", 0.9774, 0.2414, 0.9364], ["O", 0.4572, 0.0261, 0.1551], ["N", 0.3917, 0.984, 0.3899], ["Hf", 0.1361, 0.7919, 0.6654], ["O", 0.0958, 0.7452, 0.4875], ["O", 0.6823, 0.2074, 0.2489], ["O", 0.0139, 0.6127, 0.674], ["O", 0.0805, 0.1099, 0.8743], ["Hf", 0.1811, 0.629, 0.3638], ["Hf", 0.3662, 0.5304, 0.6349], ["O", 0.5734, 0.0891, 0.8341], ["O", 0.2299, 0.8924, 0.8169], ["N", 0.2154, 0.1545, 0.46], ["O", 0.0005, 0.1642, 0.1047], ["O", 0.8208, 0.7121, 0.1241], ["Hf", 0.6863, 0.2229, 0.8963], ["Hf", 0.3449, 0.7258, 0.8906], ["N", 0.6109, 0.8107, 0.5875], ["O", 0.132, 0.3499, 0.9456], ["O", 0.3462, 0.3689, 0.0154], ["O", 0.8205, 0.4234, 0.2457], ["O", 0.2889, 0.777, 0.3398], ["Hf", 0.2858, 0.2908, 0.848], ["O", 0.9545, 0.3911, 0.8063], ["Hf", 0.9054, 0.5873, 0.2233], ["Hf", 0.6243, 0.6262, 0.4808], ["O", 0.7514, 0.0477, 0.0142], ["Hf", 0.6649, 0.3667, 0.1519], ["N", 0.468, 0.9972, 0.6139], ["Hf", 0.4293, 0.5145, 0.0986], ["O", 0.7769, 0.6536, 0.3593], ["O", 0.5674, 0.1979, 0.0439], ["N", 0.29, 0.5231, 0.2273], ["O", 0.0325, 0.9985, 0.3887], ["Hf", 0.3304, 0.8948, 0.2053], ["O", 0.2834, 0.8396, 0.5734], ["O", 0.644, 0.8484, 0.1102], ["Hf", 0.3909, 0.1496, 0.5216], ["O", 0.59, 0.4501, 0.399], ["O", 0.6598, 0.9752, 0.3834], ["O", 0.0269, 0.516, 0.1049], ["N", 0.43, 0.6148, 0.4823], ["Sc", 0.5449, 0.0991, 0.3148], ["O", 0.6287, 0.4024, 0.9698], ["N", 0.1846, 0.9911, 0.2211], ["Hf", 0.0925, 0.5162, 0.8098], ["O", 0.6979, 0.6225, 0.8462], ["O", 0.238, 0.6466, 0.7295], ["Hf", 0.1702, 0.9887, 0.9663], ["O", 0.4112, 0.3518, 0.5435], ["O", 0.2119, 0.5843, 0.9484], ["O", 0.7822, 0.6322, 0.6094], ["Sc", 0.9158, 0.6829, 0.4999], ["O", 0.7671, 0.833, 0.8494], ["O", 0.0009, 0.305, 0.5512], ["Hf", 0.9388, 0.9716, 0.5471], ["O", 0.5689, 0.7553, 0.3513]]}, "run_times": ["r²SCAN and HSE06 on the channel's crystal in our DFT code (4 atoms): 11 s on 16 vCPUs (Intel Xeon).", "melt, quench and vibrations of the glass with PET-MAD, 6 runs (109 atoms): 2,616 to 2,756 s each on 4 vCPUs (AMD EPYC).", "r²SCAN relaxation of the glass in our DFT code, 6 runs (109 atoms): 191 to 831 s each on 16 vCPUs (AMD EPYC, Intel Xeon).", "levels of the glass in our DFT code, once with HSE06 and twice with dielectric-dependent PBE0, 6 runs (109 atoms): 595 to 1,064 s each on 16 vCPUs (AMD EPYC, Intel Xeon).", "melt and quench of the insulator on the channel with PET-MAD, 10 runs (285 atoms): 974 to 1,470 s each on 16 vCPUs (AMD EPYC, Intel Xeon).", "r²SCAN relaxation of the stack in our DFT code, 10 runs (375 atoms): 334 to 789 s each on 16 vCPUs (AMD EPYC, Intel Xeon)."]}